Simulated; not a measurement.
{"material": "amorphous SiO₂/largely crystalline HfO₂ with an oxide layer of Ge, at 10.9×10¹⁴ cations/cm²", "family": "thinner and thicker dipole layers between amorphous silica and largely crystalline hafnia", "design": {"dopant": "Ge", "codopant": null, "share": 50, "cations": 12}, "added_cations_1e14_per_cm2": {"Ge": 10.88}, "method": "Learned potentials made this structure. NEP89 quenched the two films, and PET-MAD relaxed them, and then, with every mass set to 25 u, melted the middle of the stack at 5000 K, held it at 3200 K for 4.5 ps, cooled it to 1400 K in 9 ps and then to 100 K, and relaxed it. r²SCAN at 500 eV (PAW, Γ point, dipole correction) then relaxed it for up to 12 steps, towards 0.12 eV/Å. Atoms tagged 0 stayed where the potentials put them, and those tagged 2 moved as one body. The undoped stacks' and crystalline oxides' values were calculated beforehand in the DFT code, with the same PAW files. A threshold shift is the vacuum step of a blank, which is the same stack with a layer of HfO₂, less this stack's. The blank's layer has as many cations as this one. What HSE06 adds to the blank is taken from a blank with eight. No cell was tested for whether bonds still join the silica to the hafnia.", "check_against_measurements": "At this dose the method failed its check. With La, Al and Y, mean shifts from the blank were 0.37 V off, where predicting no shift gives 0.29, though the three came out in the measured order. From the stack with no layer, which wasn't the check's zero, they were 0.20 V off. The measured values were interpolated or scaled from other doses, and the other elements and quantities are unchecked at this one. No measured shift was compared for Ge.", "limits": "There is no silicon channel, gate metal or fixed charge, and the layer was put at the interface by hand. The potentials have no explicit long-range electrostatics. PET-MAD's energies favour large dipoles more than r²SCAN's do, so it probably exaggerates differences between layers. The slab's free faces can set its gap. The melt's height is fixed by an assumed volume for each oxide, which the added thickness mostly repeats.", "note": "This is one small glass. Its step scatters from glass to glass by 0.6 to 1.2 V, depending on the layer, so only the mean of many is a prediction. A state's shares are as the DFT code divides it among the atoms, and another division would give other shares.", "zero_of_the_shifts": "The blank only adds HfO₂ to HfO₂, which should shift nothing, yet its vacuum step lies 0.41 ± 0.05 V from that of the stack with no layer, for an unknown cause. So the zero of these shifts is unsure by about that much, and those from the blank were mostly more negative than the measured ones. This layer's mean shift is negative from the blank and positive from the stack with no layer, so the calculation doesn't show which way it moves a threshold.", "threshold_shift_of_all_cells_V": {"mean": -0.323, "standard_error": 0.074, "cells": 127, "mean_from_the_stack_with_no_layer": 0.088}, "r2SCAN": {"vacuum_step_hafnia_less_silica_eV": -1.47, "slab_gap_eV": 3.436, "highest_filled_state_shares": {"Si": 0.0, "O": 0.95, "Hf": 0.04, "Ge": 0.01}, "lowest_empty_state_shares": {"Si": 0.02, "O": 0.56, "Hf": 0.08, "Ge": 0.34}, "threshold_shift_V": -0.256, "largest_force_left_eV_per_angstrom": 0.084, "dopants": {"Ge": {"effective_coordination_number": 4.42, "oxygen_bond_angstrom": 1.804, "share_of_its_oxygens_on_Si": 0.21, "share_of_its_oxygens_on_Hf": 0.56}}, "Si_O_Si_bridges": 42, "oxygens_on_one_Si": 12, "O_O_bonds": 0}, "structure_from_the_learned_potentials": {"cell_angstrom": [10.5, 10.5, 30.0], "elements": "Si Si O O O O Si Si O Si Si Si O O Si O O O O O Si Si Si O Si Si O O Si Si O Si O O O O O Si Si O O O O O O O O O O O Si O Si O O O Si O O O Si O O O O O O O O Si Si O O O O O O O O Hf Hf O Hf Hf O O Hf O O Hf Hf O O O Hf O O O O O O O Hf O O Hf Hf Hf Hf O O Hf Hf O O O Hf Hf O O O O O O Hf O O Hf Hf O O O O Hf O O Hf O O O Hf O Hf O O O O O O Ge O O Ge O O Ge Ge Ge O Ge O O O O Ge Ge O O Ge O O Ge Ge O O O O O Ge O", "tags": "010100010111011111010101011000001110111100011011101101011010000110011010122222112222222112211212121211111112222112212221112122121212211111221111111111111111111111111111111111111111", "positions_angstrom": [[0.085, 1.847, 6.092], [1.01, 8.234, 9.184], [5.733, 1.923, 8.755], [9.238, 4.187, 12.154], [9.48, 2.924, 5.461], [9.494, 8.159, 6.032], [8.336, 3.964, 6.088], [3.908, 2.823, 13.489], [6.788, 7.422, 5.803], [4.912, 4.014, 10.865], [6.786, 1.817, 10.026], [2.588, 10.437, 13.651], [6.843, 3.628, 5.514], [2.622, 6.867, 12.173], [3.814, 7.622, 12.97], [4.048, 3.831, 12.219], [3.468, 9.174, 13.158], [5.429, 2.598, 13.969], [8.656, 5.58, 5.984], [0.183, 7.888, 12.434], [0.212, 9.227, 6.384], [9.852, 4.682, 10.73], [4.4, 2.756, 8.36], [8.653, 5.474, 9.995], [8.275, 7.118, 6.464], [8.541, 7.021, 9.589], [1.175, 10.352, 12.857], [4.267, 8.167, 5.021], [3.259, 9.254, 5.771], [3.869, 7.798, 8.14], [1.657, 8.867, 5.66], [5.261, 3.991, 5.775], [6.928, 0.562, 11.091], [7.266, 7.541, 10.478], [4.765, 2.19, 17.363], [4.216, 2.88, 5.15], [1.627, 2.077, 16.559], [7.999, 0.158, 12.285], [9.44, 3.527, 18.509], [3.882, 3.45, 9.714], [1.594, 2.156, 5.543], [10.28, 0.24, 5.896], [2.362, 7.375, 8.568], [4.829, 7.891, 9.447], [2.997, 3.6, 14.59], [8.092, 7.309, 8.085], [8.275, 1.799, 9.373], [3.893, 10.089, 17.596], [5.378, 5.528, 10.538], [3.715, 9.208, 7.342], [5.678, 7.134, 10.616], [1.293, 9.182, 10.484], [5.203, 6.975, 5.7], [5.162, 7.596, 12.077], [8.313, 3.641, 7.669], [9.435, 10.199, 11.618], [0.361, 9.414, 11.836], [0.012, 2.103, 7.694], [10.091, 7.532, 9.645], [4.516, 6.73, 7.14], [3.172, 1.799, 5.82], [5.078, 5.465, 5.075], [3.427, 1.845, 7.431], [0.662, 5.588, 11.027], [10.19, 3.491, 9.715], [3.462, 0.288, 5.264], [4.916, 3.97, 7.387], [3.262, 1.362, 13.202], [7.85, 6.452, 16.975], [9.313, 2.744, 8.562], [1.059, 6.506, 12.316], [0.502, 9.185, 8.002], [8.655, 3.675, 17.108], [4.356, 4.282, 23.166], [1.88, 2.527, 24.924], [4.689, 6.032, 24.978], [9.938, 2.525, 24.978], [1.88, 6.029, 24.924], [6.92, 1.851, 15.998], [1.79, 0.174, 17.089], [3.246, 9.529, 23.451], [7.129, 9.53, 24.922], [5.834, 7.778, 24.552], [0.582, 4.274, 24.553], [4.356, 0.78, 23.167], [1.828, 7.78, 22.965], [0.581, 7.775, 24.552], [2.262, 1.354, 18.879], [8.464, 0.014, 20.408], [0.584, 0.775, 24.554], [8.497, 9.528, 23.451], [2.999, 2.612, 21.383], [1.693, 8.859, 18.481], [9.608, 0.776, 23.166], [6.675, 3.25, 17.625], [7.079, 7.775, 22.965], [0.349, 0.096, 20.356], [1.88, 9.527, 24.924], [2.787, 9.527, 21.353], [7.13, 6.03, 24.925], [0.242, 4.352, 19.052], [5.989, 7.054, 18.876], [6.809, 4.228, 20.845], [9.613, 1.975, 18.851], [0.529, 2.456, 21.134], [9.734, 6.123, 19.767], [1.668, 4.176, 20.762], [3.245, 6.031, 23.451], [5.831, 0.778, 24.553], [4.688, 9.528, 24.978], [7.126, 2.527, 24.923], [4.261, 5.867, 19.398], [9.831, 9.396, 19.031], [9.939, 6.026, 24.976], [1.829, 4.278, 22.968], [4.486, 0.822, 19.896], [8.495, 2.525, 23.452], [8.496, 6.026, 23.45], [4.686, 2.532, 24.979], [10.396, 6.801, 17.79], [5.716, 2.689, 21.247], [7.623, 9.222, 16.306], [9.606, 4.274, 23.167], [8.222, 8.013, 19.101], [3.246, 2.53, 23.451], [7.078, 0.777, 22.966], [6.212, 9.603, 18.282], [5.831, 4.279, 24.554], [5.678, 0.225, 16.64], [7.076, 4.28, 22.968], [8.233, 6.197, 21.24], [1.829, 0.78, 22.966], [9.607, 7.777, 23.164], [6.747, 7.558, 20.723], [10.377, 10.208, 17.356], [3.086, 5.909, 21.279], [6.562, 0.983, 20.75], [8.349, 4.388, 19.455], [4.357, 7.78, 23.164], [9.938, 9.526, 24.978], [2.121, 0.878, 20.9], [0.486, 5.751, 21.225], [1.987, 7.674, 20.804], [8.276, 2.42, 21.328], [0.039, 7.971, 20.281], [5.588, 7.889, 16.342], [3.862, 7.998, 19.701], [5.584, 10.02, 14.836], [6.899, 1.852, 18.919], [4.66, 6.478, 15.912], [1.09, 4.749, 16.403], [7.027, 7.055, 14.267], [1.898, 7.293, 17.696], [5.807, 5.073, 15.92], [5.715, 4.401, 18.967], [9.63, 1.482, 20.542], [9.781, 4.474, 13.773], [6.883, 8.792, 14.693], [3.225, 3.92, 19.222], [1.482, 3.338, 15.439], [2.368, 10.328, 15.235], [9.329, 5.844, 15.01], [7.621, 9.395, 13.214], [7.851, 4.121, 14.415], [7.101, 2.463, 14.339], [0.17, 6.199, 16.122], [3.579, 6.371, 17.302], [0.055, 3.067, 14.432], [7.457, 5.762, 15.394], [6.279, 3.101, 10.916], [5.633, 5.925, 21.058], [6.991, 7.924, 17.596], [4.638, 9.538, 19.247], [3.988, 6.786, 14.359], [5.869, 9.432, 20.792], [8.075, 1.5, 13.271], [2.08, 6.304, 19.166], [1.441, 7.423, 15.949], [3.774, 2.274, 18.822], [0.754, 5.548, 13.59]]}, "structure_after_r2SCAN": {"cell_angstrom": [10.5, 10.5, 30.0], "elements": "Si Si O O O O Si Si O Si Si Si O O Si O O O O O Si Si Si O Si Si O O Si Si O Si O O O O O Si Si O O O O O O O O O O O Si O Si O O O Si O O O Si O O O O O O O O Si Si O O O O O O O O Hf Hf O Hf Hf O O Hf O O Hf Hf O O O Hf O O O O O O O Hf O O Hf Hf Hf Hf O O Hf Hf O O O Hf Hf O O O O O O Hf O O Hf Hf O O O O Hf O O Hf O O O Hf O Hf O O O O O O Ge O O Ge O O Ge Ge Ge O Ge O O O O Ge Ge O O Ge O O Ge Ge O O O O O Ge O", "tags": "010100010111011111010101011000001110111100011011101101011010000110011010122222112222222112211212121211111112222112212221112122121212211111221111111111111111111111111111111111111111", "positions_angstrom": [[0.085, 1.847, 6.092], [1.032, 8.243, 9.177], [5.733, 1.923, 8.755], [9.381, 4.177, 12.138], [9.48, 2.924, 5.461], [9.494, 8.159, 6.032], [8.336, 3.964, 6.088], [4.076, 2.78, 13.461], [6.788, 7.422, 5.803], [4.981, 4.016, 10.842], [6.809, 1.798, 10.004], [2.734, 10.416, 13.628], [6.843, 3.628, 5.514], [2.754, 6.839, 12.15], [3.941, 7.583, 12.964], [4.163, 3.82, 12.218], [3.587, 9.125, 13.178], [5.606, 2.57, 13.929], [8.656, 5.58, 5.984], [0.32, 7.869, 12.438], [0.212, 9.227, 6.384], [9.926, 4.704, 10.705], [4.4, 2.756, 8.36], [8.705, 5.502, 10.02], [8.275, 7.118, 6.464], [8.572, 7.04, 9.582], [1.307, 10.326, 12.854], [4.267, 8.167, 5.021], [3.259, 9.254, 5.771], [3.869, 7.798, 8.14], [1.657, 8.867, 5.66], [5.261, 3.991, 5.775], [6.99, 0.534, 11.058], [7.3, 7.57, 10.454], [5.085, 2.23, 17.326], [4.216, 2.88, 5.15], [1.804, 2.079, 16.567], [8.104, 0.145, 12.219], [9.785, 3.57, 18.471], [3.914, 3.46, 9.72], [1.594, 2.156, 5.543], [10.28, 0.24, 5.896], [2.362, 7.375, 8.568], [4.836, 7.886, 9.444], [3.197, 3.528, 14.597], [8.092, 7.309, 8.085], [8.296, 1.778, 9.355], [4.196, 10.144, 17.574], [5.448, 5.526, 10.505], [3.715, 9.208, 7.342], [5.728, 7.134, 10.584], [1.373, 9.174, 10.468], [5.203, 6.975, 5.7], [5.27, 7.587, 12.058], [8.313, 3.641, 7.669], [9.554, 10.185, 11.584], [0.473, 9.4, 11.834], [0.012, 2.103, 7.694], [10.109, 7.567, 9.657], [4.516, 6.73, 7.14], [3.172, 1.799, 5.82], [5.078, 5.465, 5.075], [3.427, 1.845, 7.431], [0.748, 5.613, 10.968], [10.207, 3.508, 9.685], [3.462, 0.288, 5.264], [4.916, 3.97, 7.387], [3.433, 1.321, 13.151], [8.136, 6.504, 16.91], [9.313, 2.744, 8.562], [1.19, 6.487, 12.275], [0.502, 9.185, 8.002], [8.971, 3.705, 17.083], [4.744, 4.37, 23.116], [2.268, 2.615, 24.874], [5.077, 6.12, 24.928], [10.326, 2.612, 24.928], [2.268, 6.117, 24.875], [7.186, 1.875, 15.93], [2.067, 0.191, 17.084], [3.634, 9.616, 23.401], [7.517, 9.618, 24.872], [6.222, 7.866, 24.502], [0.97, 4.362, 24.504], [4.744, 0.868, 23.117], [2.216, 7.867, 22.915], [0.969, 7.863, 24.502], [2.603, 1.41, 18.841], [8.809, 0.078, 20.445], [0.972, 0.863, 24.504], [8.885, 9.616, 23.401], [3.363, 2.681, 21.327], [2.013, 8.861, 18.403], [9.996, 0.864, 23.116], [6.987, 3.286, 17.567], [7.467, 7.863, 22.915], [0.704, 0.158, 20.318], [2.268, 9.615, 24.874], [3.153, 9.605, 21.294], [7.518, 6.118, 24.875], [0.596, 4.384, 19.022], [6.331, 7.098, 18.829], [7.169, 4.306, 20.794], [9.959, 2.021, 18.83], [0.895, 2.52, 21.108], [10.101, 6.16, 19.742], [2.029, 4.251, 20.714], [3.633, 6.119, 23.401], [6.219, 0.866, 24.503], [5.076, 9.616, 24.928], [7.514, 2.615, 24.873], [4.61, 5.923, 19.348], [10.143, 9.456, 19.032], [10.327, 6.114, 24.926], [2.217, 4.366, 22.918], [4.852, 0.895, 19.849], [8.883, 2.613, 23.402], [8.884, 6.114, 23.401], [5.074, 2.619, 24.929], [10.716, 6.788, 17.738], [6.087, 2.771, 21.227], [7.859, 9.247, 16.2], [9.994, 4.362, 23.117], [8.547, 8.098, 19.036], [3.634, 2.618, 23.401], [7.466, 0.865, 22.917], [6.518, 9.644, 18.214], [6.219, 4.367, 24.504], [5.955, 0.246, 16.578], [7.464, 4.367, 22.918], [8.596, 6.28, 21.195], [2.217, 0.868, 22.916], [9.995, 7.865, 23.114], [7.102, 7.625, 20.671], [10.659, 10.212, 17.337], [3.447, 5.985, 21.231], [6.903, 1.056, 20.719], [8.723, 4.454, 19.427], [4.745, 7.868, 23.114], [10.326, 9.613, 24.928], [2.468, 0.951, 20.858], [0.843, 5.81, 21.204], [2.345, 7.745, 20.749], [8.651, 2.512, 21.29], [0.396, 8.019, 20.228], [5.849, 7.887, 16.284], [4.203, 8.053, 19.647], [5.774, 10.031, 14.794], [7.254, 1.932, 18.897], [4.924, 6.47, 15.862], [1.309, 4.729, 16.334], [7.238, 7.04, 14.211], [2.169, 7.278, 17.636], [6.08, 5.075, 15.905], [6.069, 4.451, 18.925], [9.99, 1.552, 20.525], [9.969, 4.431, 13.744], [7.057, 8.776, 14.633], [3.576, 3.978, 19.177], [1.663, 3.293, 15.404], [2.555, 10.343, 15.217], [9.563, 5.829, 14.969], [7.733, 9.378, 13.135], [8.06, 4.11, 14.384], [7.287, 2.468, 14.265], [0.428, 6.192, 16.053], [3.865, 6.374, 17.262], [0.246, 3.017, 14.386], [7.712, 5.776, 15.351], [6.338, 3.091, 10.892], [5.99, 5.999, 21.014], [7.292, 7.972, 17.532], [4.971, 9.604, 19.209], [4.184, 6.727, 14.33], [6.21, 9.498, 20.736], [8.223, 1.496, 13.18], [2.404, 6.342, 19.141], [1.722, 7.39, 15.876], [4.115, 2.327, 18.792], [0.943, 5.49, 13.526]]}, "run_times": ["melt and quench of 2 cells with the learned potential PET-MAD, 64 runs (180 atoms): 3,212 to 9,440 s each on 4 vCPUs (AMD EPYC, Intel Xeon).", "r²SCAN relaxation, 128 runs (180 atoms): 86 to 940 s each on 16 vCPUs (AMD EPYC, Intel Xeon).", "HSE06 single point, 4 runs (180 atoms): 495 to 1,134 s each on 16 vCPUs (AMD EPYC)."]}